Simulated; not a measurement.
{"formula": "Ba2Mg6In3", "space_group": "P-62m", "property": "plasma frequency and Fermi velocity", "method": {"name": "r²SCAN", "program": "The DFT code and BoltzTraP2 26.3.1", "known_error": "In our tests on 28 metals, its plasma frequencies missed the measured ones by 13% in the median and were mostly too high, most of all in the magnets Fe and FeSn, at 1.7 and 2.6 times the measured."}, "notes": ["BoltzTraP2 interpolated the bands from 160 irreducible k-points. The sums over the Fermi surface are at 300 K, without spin–orbit coupling. The plasma frequency is Drude's, unscreened. All electrons are taken to have one mean free path λ, which isn't calculated. Correlations that make electrons heavier are left out."], "structure": {"cell": {"a": 8.941, "c": 4.846}, "sites": [["Ba", "2c", "1/3", "2/3", 0], ["Mg", "3f", 0.1978, 0, 0], ["Mg", "3g", 0.717, 0, 0.5], ["In", "3g", 0.3751, 0, 0.5]], "relaxed_in": "r²SCAN", "starting_structure": "a calculated one from the Alexandria database"}, "values": {"plasma_frequency_eV": 3.18, "rms_fermi_velocity_1e5_m_per_s": 4.35, "resistivity_times_mean_free_path_1e-16_ohm_m2": 22.6, "lowest_plasma_frequency_eV": 2.34, "highest_plasma_frequency_eV": 4.41, "resistivity_times_mean_free_path_along_best_axis_1e-16_ohm_m2": 12.1, "resistivity_times_mean_free_path_along_worst_axis_1e-16_ohm_m2": 39.6}, "ground_state": {"method": "r²SCAN", "program": "dft", "energy_above_hull_meV_per_atom": 64, "magnetic_order": "none"}, "notes_on_the_results": {"notes": ["The plasma frequency is 2.34 eV in the ab plane and 4.41 along c, with a root mean square of 3.18. On their own k-mesh, these sums have 0.62 states per eV and atom at the Fermi level.", "The resistivity times λ is 39.6 × 10⁻¹⁶ Ω m² in the ab plane and 12.1 along c, with a harmonic mean of 22.6."]}, "run_times": {"this_property": ["r²SCAN single point with band energies (11 atoms, 200 k-points, bands at 36 k-points): 21 s on 4 vCPUs (AMD EPYC).", "r²SCAN single point with band energies, 4 runs (11 atoms, 200 k-points): from 15 s (bands at 80 k-points) to 33 s (bands at 320 k-points) on 16 vCPUs (AMD EPYC), summing to 96 s.", "BoltzTraP2, band interpolation and Boltzmann transport, 3 runs (11 atoms, 8 bands): from 4 s (36 irreducible k-points) to 6 s (160 irreducible k-points) on 4 vCPUs (AMD EPYC), summing to 14 s.", "Together these used 28 vCPU-minutes."]}}